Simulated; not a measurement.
{"formula": "CaIr5Zn7", "space_group": "Imm2", "property": "orbital make-up of the electronic states", "method": {"name": "r²SCAN, with Löwdin's projections of the states", "program": "our DFT code", "known_error": "In our tests on 61 crystals, our DFT code and VASP agreed within 0.05 eV on a centre and 1 point on a share nine times in ten, but another choice of orbitals often changes a share by 10 to 60% of itself, and typically moves a centre by 0.1 eV, or by 0.3 for an early metal's d and 0.7 for a metal's p."}, "notes": ["Our DFT code projects the states on free atoms' orbitals, made orthogonal by Löwdin's method, and our own script averages over energy, so counts and shares are approximate.", "A shell's centre is the mean energy of the middle 80% of its filled states, over all its element's atoms, and its marks are the means around their 10% and 90% points. Its count includes its share of the bonds, so a formally empty shell has one too.", "In our tests against measurement (in arXiv:1505.05245 and arXiv:2007.11150), r²SCAN put the d states of Zn and Cd 1.6 to 3.2 eV too high.", "Energies are from the Fermi level, and states are counted down to −12 eV, or −17 for Zn 3d. A shell may have gaps between its marks, so its centre is a mean and needn't be a level. Weight in a distant band can pull a mark far out, and the centre too.", "Densities of states are of both spins, and are converged to about 5%, except beside narrow peaks and in dips. Those at the Fermi level are averaged over about 0.1 eV, so beside a steep edge they take in its tail.", "The rest of the states lies in shells that aren't named, such as most elements' outer s, or in no orbital, as between the atoms. Most metals' empty p shells aren't projected on, so their neighbours' counts and shares take in part of that weight.", "The empty d shell of Ca is projected on for the shares, and not for the counts.", "The d shell of Ca is wide enough to take in part of the neighbours' states, so its weight at the Fermi level can be too high.", "These states are calculated without spin–orbit coupling, which would split Ir 5d."], "values": {"filled_shells": {"Ir 5d": {"electrons_per_atom": 8.4, "centre_eV": -2.82, "lower_mark_eV": -5.6, "upper_mark_eV": -0.7}, "Zn 3d": {"electrons_per_atom": 10.0, "centre_eV": -7.37, "lower_mark_eV": -7.8, "upper_mark_eV": -6.7}}, "states_at_the_fermi_level_per_eV_per_atom": 0.56, "mean_states_per_eV_per_atom_in_ranges_from_the_fermi_level": {"−1.5 to 0 eV": 0.63, "−0.3 to 0 eV": 0.55, "0 to 0.3 eV": 0.5, "0 to 1.5 eV": 0.39}, "shares_at_the_fermi_level_percent": {"Ir 5d": 59, "Ca 3d": 5, "Zn 3d": 2, "the rest": 34}, "states_at_the_fermi_level_per_eV_per_atom_of_its_element": {"Ca 3d": 0.33, "Ir 5d": 0.86, "Zn 3d": 0.02}}, "structure": {"cell": {"a": 5.485, "b": 8.759, "c": 8.481}, "sites": [["Ca", "2a", 0, 0, 0], ["Ir", "2b", 0, 0.5, 0.2624], ["Ir", "8e", 0.2442, 0.254, 0.7542], ["Zn", "2a", 0, 0, 0.3327], ["Zn", "2a", 0, 0, 0.6679], ["Zn", "2b", 0, 0.5, 0.7344], ["Zn", "4d", 0, 0.2872, 0.5004], ["Zn", "4d", 0, 0.336, 0.0071]], "relaxed_in": "r²SCAN", "starting_structure": "a calculated one from the Alexandria database"}, "ground_state": {"method": "r²SCAN", "program": "our DFT code", "energy_above_hull_meV_per_atom": 60, "magnetic_order": "none"}, "notes_on_the_results": {"notes": ["Within 1.5 eV of the Fermi level the density of states, per eV and atom and averaged over about 0.1 eV, is highest (0.90) at −0.55 eV. Within 1.5 eV of the Fermi level it is lowest (0.30) at +1.15 eV."]}, "run_times": {"this_property": ["Our DFT code, r²SCAN single point with density of states, 2 runs (13 atoms, 8×8×8 k-mesh, 14×14×14 k-mesh for the density of states): 1.9 to 2.2 min each on 16 vCPUs (AMD EPYC).", "Of these, the runs added for the analysis of the shells (methods run: r²SCAN) used 30 vCPU-minutes.", "Of these, the runs added for the analysis of the Fermi level (methods run: r²SCAN) used 36 vCPU-minutes.", "A calculation may also rest on runs that weren't added for it."]}}